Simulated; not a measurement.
{"formula": "YRhP", "space_group": "I4_1md", "property": "optical response and colour of a metal", "method": {"name": "r²SCAN", "program": "dft", "known_error": "In our tests on 21 metals, its reflectance near 633 nm missed the measured one by 4 percentage points in the median, but by 19 to 28 in copper, TiN and AuAl₂, and in an earlier test by 38 in VN."}, "notes": ["The spectrum is that of independent particles, without local fields or spin–orbit coupling. The free electrons' damping isn't calculated, but taken as 0.1 eV. The transitions between bands are smeared by 0.1 eV, and their lifetimes, which would smooth peaks and dips, are left out.", "A reflectance is a flat surface's at normal incidence, and the colour is that of its mirror reflection in daylight. They and ε are means over polarisations. The film is free-standing and has that mean ε, and the sunlight is AM1.5G. The sphere is far smaller than the wavelength, and a value for a range is a mean over photon energy. The dip is the lowest clear local minimum from 390 to 750 nm, and its place is only rough.", "The lowest plasmon is taken as the first energy at which ε₁ rises through zero with an ε₂ under 2, or under 5 if that zero is sharp. The strongest peak of energy loss can lie far higher. Over 8 eV ε₁ often grazes zero, so the plasmon can be many eV wide, and another zero could have counted. Its energy hasn't been tested against measurement."], "structure": {"cell": {"a": 3.947, "c": 14.224}, "sites": [["Y", "4a", 0, 0, 0], ["Rh", "4a", 0, 0, 0.4137], ["P", "4a", 0, 0, 0.578]], "relaxed_in": "r²SCAN", "starting_structure": "a guess, made by putting other elements into another crystal's structure, and relaxing or resizing it with learned potentials"}, "values": {"unscreened_plasma_energy_of_free_electrons_eV": 3.73, "least_unscreened_plasma_energy_over_polarisations_eV": 2.94, "polarisation_of_plasmon_and_onset": "across c", "lowest_plasmon_eV": 16.85, "interband_onset_eV": null, "reflectance_percent": {"450 nm": 48, "550 nm": 53, "633 nm": 51, "650 nm": 52}, "permittivity_at_633_nm": {"ε1": -0.54, "ε2": 16}, "dip_in_reflectance": {"wavelength_nm": 610, "reflectance_percent": 50}, "interband_ε2": {"0.5 eV": 46, "0.75 eV": 23, "1 eV": 26, "1.25 eV": 21, "1.5 eV": 27, "2 eV": 16, "3 eV": 7.2, "5 eV": 7.8}, "plasmonic_quality_−ε1/ε2_at_633_nm": 0.03, "colour_CIELAB": {"L*": 78, "a*": -5, "b*": 5, "C*": 7}, "sunlight_absorbed_by_an_opaque_piece_percent": 46, "daylight_through_a_10_nm_film_percent": 28, "width_of_hyperbolic_range_eV": 0.0, "absorption_of_a_small_sphere_in_water_um2_per_um3": {"400 to 700 nm": 23, "700 to 1350 nm": 6.3}, "mean_interband_ε2_from_800_to_2500_nm": 27}, "ground_state": {"method": "r²SCAN", "program": "dft", "energy_above_hull_meV_per_atom": 9, "magnetic_order": "none"}, "notes_on_the_results": {"notes": ["The free electrons' plasma energy is 3.73 eV (4.1 across c and 2.9 along c). The plasmon is given for light polarised across c, where the crystal conducts best. That polarisation's ε₁ first rises through zero at 1.22 eV, but with an ε₂ of 15 that is too damped to count as a plasmon. The lowest zero that is sharp, or has little loss, is the plasmon at 16.85 eV.", "Up to 8 eV, the mean ε₂ of the transitions between bands has a local peak of 8.1 at 4.8 eV. For light polarised across c, the ε₂ of the transitions between bands is already over 1 at 0.3 eV, the lowest energy that is looked at, so no onset is given. A clear window, in which it stays under 1 just above the plasmon, is looked for only where the plasmon lies under 5 eV.", "At 633 nm, by axis, ε is 1.8 + 16i across c and −5.2 + 16i along c. Depending on the polarisation, it reflects 48% across c and 58% along c, a contrast of 9 points by the unrounded values.", "Between 0.5 and 5 eV, a small sphere of it in water absorbs with its most prominent peak at 3.36 eV, where its cross-section for each volume is 42 μm² per μm³ and ε is −0.27 + 5.6i for the polarisation that absorbs most. The sphere's plasmon needs ε₁ near −3.5 and a small ε₂.", "From 1.43 eV to 2.24 eV, ε₁ is negative for one polarisation and positive for another, and that is the widest of several such stretches. But to count as hyperbolic it has to be larger in size than ε₂ in both, and no such range is 0.05 eV wide. Within that stretch it comes nearest at 1.51 eV, where ε is 5.6 + 19i across c and −13 + 42i along c."]}, "run_times": {"this_property": ["r²SCAN single point with independent-particle optics (6 atoms, 512 k-points, 53 empty bands): 10 min on 4 vCPUs (AMD EPYC)."]}}